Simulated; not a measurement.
{"formula": "K3Pr2TmTe6", "space_group": "C2/m", "property": "effective masses", "method": {"name": "r²SCAN+rVV10 without spin–orbit coupling or phonons, as the bare bands' conductivity masses, averaged over each edge's carriers at 300 K", "program": "Our DFT code and BoltzTraP2 26.3.1", "known_error": "We have no test with 4f electrons in the core, and in our tests against HSE06 with spin–orbit coupling, r²SCAN's mean masses were 8% off for the electrons of 12 semiconductors and 13% off for the holes of nine, which were mostly too light."}, "notes": ["A carrier's mass is the harmonic mean over directions.", "The distance to the next band is the least at one k-point, among the states within 0.1 eV of the edge.", "Spin–orbit coupling on its heavy atoms can change the masses markedly.", "Real 4f levels, which are left out, can lie within the gap, and then take the place of a band edge.", "Coordinates of k are in the reciprocal axes of the conventional cell.", "The remaining notes are on the crystal's structure and ground state.", "Pr and Tm are calculated as trivalent, with their 4f electrons held in the core, so those moments and levels are left out. Their PAW files are pslibrary's, regenerated with an added f projector that was set by agreement with VASP.", "Tm's empty 4f level may really lie below the conduction band, and narrow the gap.", "The gap in r²SCAN+rVV10 is typically 20 to 30% too narrow, by our tests.", "With spin–orbit coupling a gap in r²SCAN+rVV10 is usually too narrow, so it needn't be nearer the real one than the gap without.", "The ground state's values with spin–orbit coupling are our DFT code's without it, plus the changes that VASP finds in r²SCAN, since our DFT code can't add it with our PAW files that hold 4f electrons in the core."], "caution": "The crystal's structure or ground state is in some doubt; see the notes after the results.", "values": {"electron_mass_mₑ": 0.5, "electron_masses_by_direction_mₑ": {"along a": 0.43, "along b": 0.44, "normal to the ab plane": 0.74}, "electron_density_of_states_mass_mₑ": 1.4, "effective_density_of_conduction_states_at_300_K_per_cm3": 4e+19, "conduction_bottom_at": "zone-boundary point k = (0, 1, 0)", "distance_to_the_next_conduction_band_eV": 0.16, "hole_mass_mₑ": 0.55, "hole_masses_by_direction_mₑ": {"along a": 0.4, "along b": 0.4, "normal to the ab plane": 2.1}, "hole_density_of_states_mass_mₑ": 0.98, "effective_density_of_valence_states_at_300_K_per_cm3": 2.4e+19, "valence_top_at": "Γ", "distance_to_the_next_valence_band_eV": 0.0}, "structure": {"cell": {"a": 7.876, "b": 13.644, "c": 8.523, "beta": 107.98}, "sites": [["K", "2a", 0, 0, 0], ["K", "4g", 0, 0.3293, 0], ["Pr", "4h", 0, 0.1661, 0.5], ["Tm", "2d", 0, 0.5, 0.5], ["Te", "4i", 0.2517, 0, 0.7169], ["Te", "8j", 0.2323, 0.3394, 0.7155]], "relaxed_in": "r²SCAN+rVV10", "starting_structure": "a calculated one from the Alexandria database"}, "ground_state": {"method": "r²SCAN+rVV10", "program": "our DFT code", "energy_above_hull_meV_per_atom": 5, "magnetic_order_without_4f_moments": "none"}, "notes_on_the_results": {"notes": ["The remaining notes are on the crystal's structure and ground state.", "The ground state's band edges weren't searched for again with spin–orbit coupling, so its gap with that may be too wide."]}, "run_times": {"this_property": ["Our DFT code, r²SCAN+rVV10 single point with band energies, 6 runs (12 atoms, 3×3×3 k-mesh): from 15 s (bands at 46 k-points) to 74 s (bands at 263 k-points) on 16 vCPUs (Intel Xeon), summing to 3.7 min.", "BoltzTraP2, band interpolation and Boltzmann transport (12 atoms, 6 bands, 740 irreducible k-points): 34 s on 4 vCPUs (AMD EPYC).", "Together these used 62 vCPU-minutes."]}}